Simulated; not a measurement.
{"material": "LaTe on ZnO(0001)", "family": "contacts to zinc oxide and gallium oxide", "design": {"semiconductor": "ZnO", "face": "(0001)", "contact": "LaTe"}, "name": "LaTe on ZnO(0001)", "semiconductor": "ZnO", "semiconductor_face": "(0001)", "contact": "LaTe", "contact_structure": "relaxed from COD 4344351", "contact_space_group": "Fm-3m", "spin": "none, so any magnetic order is left out", "terminating_element": null, "segregated_element": null, "method": "Periodic cells of alternating semiconductor and contact, each with two interfaces and its own orientation of the contact, which takes the strain. The learned potential PET-MAD chose each cell's endings and arrangement. Our DFT code then relaxed all but the semiconductor's middle in r²SCAN (PAW, 480 eV). A barrier joins r²SCAN's Fermi level to the bulk's HSE06 band edges through the electrostatic potential in that middle, with spin–orbit coupling in the valence edge. It is the named face's, and the interface energy is the mean of that face's and the opposite one's. The interface energy is against the bulk semiconductor and the strained contact, whose strain energy is the learned potential's, at the chemical potentials given, which are in the middle of any range that is left free, and against the pure element for any added atoms. That with no reservoir has each cell at the potentials that favour it least, of those that the two crystals allow. A relaxation has settled once its forces are under 0.12 eV/Å and the next step promises under 0.03 eV, or once they are under 0.35 eV/Å and two steps have gained under 0.03 eV.", "check_against_measurements": {"summary": "This method failed its comparison with measurements on such contacts. Against published electron barriers of 28 contacts on ZnO and β-Ga₂O₃, it was 0.57 eV off (root mean square), and 0.28 eV too low on average. The difference between two contacts was 0.75 eV off, which is worse than the 0.25 eV of predicting none, as it makes barriers vary with the metal far more than measured ones do. Compounds and interface energies are unchecked. That comparison came before the search was made to favour stoichiometric faces, and a rerun of most of its cases was still worse than predicting none. The calculated gaps of ZnO and β-Ga₂O₃ are only 2.50 and 4.19 eV, against a measured 3.35 (as quoted in Allen's thesis, University of Canterbury, 2008) and 4.88 (as quoted by Mock et al., Physical Review B 96, 245205, 2017), so hole barriers are probably too low. So these values are this method's, and aren't known to be a real contact's.", "properties": {}}, "notes": ["on this polar face the barrier is rough, as the potential's slope in the semiconductor's middle is followed in a straight line to the face", "every interface is clean and at 0 K; the search lets the outer 3 to 4 Å of each crystal mix, which for a reactive metal can take up most or all of the contact, as that may be only 11 Å thick", "the search is short and can miss the lowest arrangement, and the barriers have no image lowering or band bending", "the k-mesh is shifted to leave out the zone's centre, so states at a band's very edge aren't sampled; a negative barrier means that the Fermi level lies in the band, and its size is rough", "VASP supplied the band edges' small steps from the k-mesh to the true extrema, and the spin–orbit shift", "in choosing the cells, any more or less O than a stoichiometric face has was priced at whichever end of the semiconductor's range of chemical potentials favours it least", "the search could add or remove outer atoms, so the element that meets the contact needn't be the one that usually ends this face"], "caution": "Some of these results are doubtful; see the notes after them.", "electron_barrier_eV": -1.16, "hole_barrier_eV": 3.66, "hse06_band_gap_eV": 2.5, "interface_energy_J_per_m2": -2.15, "interface_energy_with_no_reservoir_J_per_m2": 0.47, "values_are": "means over the cells", "cells_without_a_result": 0, "barrier_standard_error_eV": 0.27, "barrier_standard_error_is": "from the 0.27 eV by which such a contact's cells usually scatter", "chemical_potentials_against_the_elements_eV": {"Zn": -1.64, "O": -1.64, "La": -1.84, "Te": -1.84}, "cells": [{"contact_face": "(111)", "contact_strains_percent": [-6.7, -6.7], "area_angstrom2": 63.6, "formula": "La18O62Te12Zn56", "electron_barrier_eV": -1.16, "hole_barrier_eV": 3.66, "interface_energy_J_per_m2": -2.15, "rough_electron_barrier_at_the_opposite_face_eV": 0.31, "depth_of_the_deepest_atom_whose_bonding_differs_from_the_bulks_angstrom": 5.5, "k_mesh": [4, 4, 1], "largest_force_eV_per_angstrom": 0.057, "relaxation_settled": true, "thickest_mixed_layer_angstrom": 2.9, "contact_atoms": 30, "contact_atoms_over_3.6_angstrom_from_the_semiconductors": 16, "structure_from_the_learned_potential": {"lattice_angstrom": [[-1.619, 8.415, 0.0], [-6.478, -5.61, 0.0], [-0.743, -1.871, 37.671]], "species": ["Te", "Te", "Te", "Te", "La", "La", "La", "La", "O", "O", "O", "O", "Zn", "Zn", "O", "O", "O", "La", "Zn", "Zn", "Zn", "Zn", "Zn", "O", "O", "O", "O", "O", "O", "O", "Zn", "Zn", "Zn", "Zn", "Zn", "Zn", "Zn", "O", "O", "O", "O", "O", "O", "O", "Zn", "Zn", "Zn", "Zn", "Zn", "Zn", "Zn", "O", "O", "O", "O", "O", "O", "O", "Zn", "Zn", "Zn", "Zn", "Zn", "Zn", "Zn", "O", "O", "O", "O", "O", "O", "O", "Zn", "Zn", "Zn", "Zn", "Zn", "Zn", "Zn", "O", "O", "O", "O", "O", "O", "O", "Zn", "Zn", "Zn", "Zn", "Zn", "Zn", "Zn", "O", "O", "O", "O", "O", "O", "O", "Zn", "Zn", "Zn", "Zn", "Zn", "Zn", "Zn", "Zn", "Zn", "Zn", "O", "O", "O", "O", "O", "Zn", "O", "Zn", "Zn", "O", "Zn", "La", "O", "O", "O", "O", "O", "La", "O", "La", "La", "La", "Te", "Te", "Te", "Te", "La", "La", "La", "La", "Te", "Te", "Te", "Te", "La", "La", "La", "La"], "cartesian_positions_angstrom": [[-0.043, 0.673, -15.674], [-3.372, -2.155, -15.69], [-0.839, 4.812, -15.663], [-4.157, 2.006, -15.656], [-3.323, 4.448, -13.37], [-6.682, 1.531, -13.311], [-2.428, 0.139, -13.353], [-5.78, -2.556, -12.927], [-2.496, 6.742, -13.149], [-1.712, 2.482, -13.064], [-5.693, 3.896, -13.016], [-4.951, -0.312, -12.593], [-5.362, 3.315, -11.13], [-2.036, 2.466, -11.043], [-2.409, 0.545, -11.021], [-3.331, 3.99, -11.022], [-6.791, -2.103, -10.771], [-4.537, 0.092, -10.174], [-1.589, 5.109, -10.157], [-1.403, -0.994, -10.121], [-7.022, 1.964, -10.113], [-4.678, 5.513, -10.028], [-5.842, -3.78, -9.964], [-1.654, 4.66, -8.223], [-3.316, 1.755, -8.352], [-6.46, 1.802, -8.181], [-4.846, -0.888, -8.085], [-4.838, 4.735, -8.165], [-6.443, -3.719, -8.11], [-1.606, -0.891, -8.08], [-4.815, 2.821, -7.633], [-1.715, 2.744, -7.664], [0.045, 0.011, -7.477], [-4.832, -2.759, -7.452], [-3.211, 5.628, -7.47], [-3.177, 0.05, -7.376], [-6.542, -0.052, -7.447], [-4.861, -2.801, -5.507], [-6.492, -0.006, -5.509], [-3.228, 0.01, -5.46], [-4.852, 2.81, -5.628], [0.018, 0.005, -5.522], [-1.641, 2.796, -5.649], [-3.234, 5.603, -5.521], [-6.512, -3.723, -4.913], [-1.629, 4.632, -4.9], [-4.863, -0.932, -4.883], [-6.448, 1.882, -4.905], [-1.592, -0.945, -4.884], [-3.246, 1.908, -4.901], [-4.862, 4.654, -4.905], [-6.478, -3.74, -2.929], [-1.619, 4.675, -2.929], [-4.858, -0.935, -2.929], [-6.478, 1.87, -2.929], [-1.619, -0.935, -2.929], [-3.239, 1.87, -2.929], [-4.858, 4.675, -2.929], [-4.858, -2.805, -2.296], [-6.478, 0.0, -2.296], [-3.239, 0.0, -2.296], [-4.858, 2.805, -2.296], [0.0, 0.0, -2.296], [-1.619, 2.805, -2.296], [-3.239, 5.61, -2.296], [-4.858, -2.805, -0.316], [-6.478, 0.0, -0.316], [-3.239, 0.0, -0.316], [-4.858, 2.805, -0.316], [0.0, 0.0, -0.316], [-1.619, 2.805, -0.316], [-3.239, 5.61, -0.316], [-6.478, -3.74, 0.316], [-1.619, 4.675, 0.316], [-4.858, -0.935, 0.316], [-6.478, 1.87, 0.316], [-1.619, -0.935, 0.316], [-3.239, 1.87, 0.316], [-4.858, 4.675, 0.316], [-6.478, -3.74, 2.296], [-1.619, 4.675, 2.296], [-4.858, -0.935, 2.296], [-6.478, 1.87, 2.296], [-1.619, -0.935, 2.296], [-3.239, 1.87, 2.296], [-4.858, 4.675, 2.296], [-4.858, -2.805, 2.929], [-6.478, 0.0, 2.929], [-3.239, 0.0, 2.929], [-4.858, 2.805, 2.929], [0.0, 0.0, 2.929], [-1.619, 2.805, 2.929], [-3.239, 5.61, 2.929], [-4.894, -2.808, 4.934], [-6.46, -0.026, 4.971], [-3.273, -0.017, 4.914], [-4.788, 2.776, 4.994], [0.028, -0.037, 4.896], [-1.645, 2.941, 4.834], [-3.268, 5.618, 5.071], [-6.533, -3.727, 5.327], [-1.598, 4.708, 5.604], [-4.842, -0.956, 5.615], [-6.448, 1.85, 5.528], [-1.634, -0.877, 5.533], [-3.135, 1.848, 5.588], [-4.936, 4.643, 5.531], [-6.34, -0.07, 8.234], [-1.332, 1.357, 7.291], [-3.415, 5.571, 7.746], [-6.536, 1.782, 7.496], [-5.136, 4.802, 7.599], [-4.795, -0.997, 7.645], [-1.729, -0.901, 7.622], [-1.663, 4.738, 7.814], [-5.258, 3.015, 8.288], [-6.721, -3.827, 8.916], [-3.359, 0.073, 8.455], [-4.999, -2.735, 8.636], [-3.576, 2.161, 8.723], [-1.865, 3.165, 9.02], [-8.05, 2.061, 9.245], [-6.062, 3.347, 10.226], [-2.882, 0.096, 10.363], [-5.059, -2.211, 10.602], [-6.218, 0.581, 10.128], [-1.769, 3.073, 10.973], [-6.251, -3.896, 11.393], [-2.658, 6.152, 10.66], [-4.238, 1.986, 11.019], [-3.033, -1.709, 11.626], [-0.925, 5.089, 11.708], [-2.422, 0.693, 13.826], [-6.51, 2.079, 13.729], [-5.618, -2.131, 14.011], [-3.312, 4.759, 13.958], [-5.703, 4.326, 15.981], [-2.428, 7.19, 15.877], [-4.868, 0.231, 15.948], [-1.631, 2.955, 15.979], [-3.233, -1.703, 17.918], [-0.033, 1.072, 17.969], [-4.043, 2.516, 17.983], [-0.839, 5.324, 17.933], [-6.477, 2.027, 19.958], [-3.249, 4.847, 19.993], [-5.681, -2.161, 19.917], [-2.461, 0.623, 19.977]]}, "structure_relaxed_in_r2scan": {"lattice_angstrom": [[-1.619, 8.415, 0.0], [-6.478, -5.61, 0.0], [-0.764, -1.797, 37.685]], "species": ["Te", "Te", "Te", "Te", "La", "La", "La", "La", "O", "O", "O", "O", "Zn", "Zn", "O", "O", "O", "La", "Zn", "Zn", "Zn", "Zn", "Zn", "O", "O", "O", "O", "O", "O", "O", "Zn", "Zn", "Zn", "Zn", "Zn", "Zn", "Zn", "O", "O", "O", "O", "O", "O", "O", "Zn", "Zn", "Zn", "Zn", "Zn", "Zn", "Zn", "O", "O", "O", "O", "O", "O", "O", "Zn", "Zn", "Zn", "Zn", "Zn", "Zn", "Zn", "O", "O", "O", "O", "O", "O", "O", "Zn", "Zn", "Zn", "Zn", "Zn", "Zn", "Zn", "O", "O", "O", "O", "O", "O", "O", "Zn", "Zn", "Zn", "Zn", "Zn", "Zn", "Zn", "O", "O", "O", "O", "O", "O", "O", "Zn", "Zn", "Zn", "Zn", "Zn", "Zn", "Zn", "Zn", "Zn", "Zn", "O", "O", "O", "O", "O", "Zn", "O", "Zn", "Zn", "O", "Zn", "La", "O", "O", "O", "O", "O", "La", "O", "La", "La", "La", "Te", "Te", "Te", "Te", "La", "La", "La", "La", "Te", "Te", "Te", "Te", "La", "La", "La", "La"], "cartesian_positions_angstrom": [[-0.064, 0.628, -15.717], [-3.372, -2.209, -15.708], [-0.867, 4.754, -15.693], [-4.149, 1.965, -15.695], [-3.337, 4.4, -13.334], [-6.677, 1.492, -13.406], [-2.427, 0.09, -13.364], [-5.819, -2.613, -13.037], [-2.467, 6.696, -13.144], [-1.707, 2.418, -13.062], [-5.758, 3.874, -13.058], [-4.94, -0.363, -12.648], [-5.651, 3.374, -11.177], [-2.023, 2.414, -11.047], [-2.45, 0.497, -11.01], [-3.248, 3.99, -11.006], [-6.785, -2.084, -10.802], [-4.604, -0.028, -10.273], [-1.654, 5.078, -10.155], [-1.497, -1.063, -10.097], [-7.071, 1.852, -10.087], [-4.642, 5.357, -10.029], [-5.782, -3.648, -9.969], [-1.63, 4.676, -8.187], [-3.285, 1.803, -8.303], [-6.48, 1.836, -8.154], [-4.836, -0.873, -8.102], [-4.81, 4.734, -8.116], [-6.414, -3.692, -8.128], [-1.601, -0.867, -8.056], [-4.815, 2.818, -7.643], [-1.689, 2.765, -7.665], [0.04, 0.049, -7.481], [-4.799, -2.739, -7.453], [-3.19, 5.655, -7.465], [-3.187, 0.079, -7.406], [-6.518, -0.025, -7.459], [-4.85, -2.79, -5.502], [-6.483, 0.002, -5.51], [-3.227, 0.018, -5.469], [-4.851, 2.812, -5.609], [0.022, 0.019, -5.517], [-1.626, 2.804, -5.63], [-3.225, 5.616, -5.505], [-6.498, -3.712, -4.916], [-1.618, 4.643, -4.907], [-4.854, -0.92, -4.888], [-6.447, 1.889, -4.912], [-1.592, -0.926, -4.894], [-3.238, 1.914, -4.912], [-4.85, 4.659, -4.913], [-6.478, -3.74, -2.929], [-1.619, 4.675, -2.929], [-4.858, -0.935, -2.929], [-6.478, 1.87, -2.929], [-1.619, -0.935, -2.929], [-3.239, 1.87, -2.929], [-4.858, 4.675, -2.929], [-4.858, -2.805, -2.296], [-6.478, 0.0, -2.296], [-3.239, 0.0, -2.296], [-4.858, 2.805, -2.296], [0.0, 0.0, -2.296], [-1.619, 2.805, -2.296], [-3.239, 5.61, -2.296], [-4.858, -2.805, -0.316], [-6.478, 0.0, -0.316], [-3.239, 0.0, -0.316], [-4.858, 2.805, -0.316], [0.0, 0.0, -0.316], [-1.619, 2.805, -0.316], [-3.239, 5.61, -0.316], [-6.478, -3.74, 0.316], [-1.619, 4.675, 0.316], [-4.858, -0.935, 0.316], [-6.478, 1.87, 0.316], [-1.619, -0.935, 0.316], [-3.239, 1.87, 0.316], [-4.858, 4.675, 0.316], [-6.478, -3.74, 2.296], [-1.619, 4.675, 2.296], [-4.858, -0.935, 2.296], [-6.478, 1.87, 2.296], [-1.619, -0.935, 2.296], [-3.239, 1.87, 2.296], [-4.858, 4.675, 2.296], [-4.858, -2.805, 2.929], [-6.478, 0.0, 2.929], [-3.239, 0.0, 2.929], [-4.858, 2.805, 2.929], [0.0, 0.0, 2.929], [-1.619, 2.805, 2.929], [-3.239, 5.61, 2.929], [-4.865, -2.822, 4.94], [-6.466, -0.024, 4.97], [-3.265, -0.023, 4.914], [-4.774, 2.807, 4.991], [0.016, -0.022, 4.92], [-1.621, 2.966, 4.838], [-3.243, 5.621, 4.996], [-6.528, -3.713, 5.283], [-1.618, 4.725, 5.682], [-4.845, -0.959, 5.608], [-6.433, 1.864, 5.505], [-1.642, -0.931, 5.578], [-3.128, 1.858, 5.514], [-4.867, 4.689, 5.609], [-6.32, -0.078, 8.197], [-1.397, 1.256, 7.252], [-3.372, 5.61, 8.29], [-6.465, 1.809, 7.472], [-5.024, 4.852, 7.65], [-4.785, -1.029, 7.636], [-1.696, -0.854, 7.634], [-1.638, 4.727, 7.775], [-5.166, 3.039, 8.268], [-6.702, -3.877, 8.791], [-3.373, 0.035, 8.49], [-4.993, -2.776, 8.634], [-3.548, 2.099, 8.701], [-1.823, 3.108, 8.914], [-7.93, 2.135, 9.2], [-5.982, 3.423, 10.194], [-2.924, 0.084, 10.39], [-5.2, -2.193, 10.571], [-6.244, 0.612, 10.072], [-1.786, 3.016, 10.885], [-6.325, -3.938, 11.438], [-2.821, 5.984, 10.241], [-4.172, 2.043, 11.045], [-3.117, -1.798, 11.507], [-0.956, 5.049, 11.568], [-2.455, 0.631, 13.751], [-6.594, 2.037, 13.614], [-5.672, -2.128, 13.943], [-3.351, 4.697, 13.817], [-5.733, 4.31, 15.914], [-2.474, 7.169, 15.845], [-4.897, 0.274, 15.884], [-1.68, 2.952, 15.936], [-3.295, -1.704, 17.863], [-0.06, 1.076, 17.911], [-4.086, 2.527, 17.956], [-0.857, 5.32, 17.886], [-6.523, 2.03, 19.914], [-3.282, 4.865, 19.933], [-5.719, -2.17, 19.886], [-2.487, 0.615, 19.909]]}}], "notes_on_the_results": {"notes": ["in cell 1 one or more of the contact's atoms have at least four O neighbours, as in their oxide, which the mixed layer's thickness can miss; the barrier is that of this reacted interface", "in cell 1 the two interfaces together hold much more O than the semiconductor's formula gives, as the search could add and remove atoms; a real contact with less O to draw on could have another barrier", "at electron barriers under 0.37 eV the Fermi level is inside r²SCAN's own conduction band, whose electrons may hold the barrier up", "in its cell the two crystals have mixed, so the interface isn't abrupt: the barrier there is that of the mixed layer found, and not of the contact's own crystal and face, and the interface energy includes the heat of that reaction, as far as this thin cell and short search let it go", "the search could add or remove atoms at the chemical potentials given, as if from a reservoir, and the interface energy includes what that gained; had the two crystals been their only source, with pure elements left over, the same cells would give 0.47 J/m², or less if those elements reacted in turn"]}, "run_times": ["structure search with the learned potential PET-MAD (148 atoms): 772 s on 16 vCPUs (AMD EPYC).", "r²SCAN relaxation in our DFT code (148 atoms): 287 s on 16 vCPUs (Intel Xeon).", "r²SCAN single point in our DFT code (148 atoms): 993 s on 16 vCPUs (Intel Xeon)."]}